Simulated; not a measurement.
{"property": "how strain changes a hop's barrier", "host": "hcp Ru", "formula": "Ru", "defect": "an interstitial C", "symbol": "C_i", "method": "Plane-wave PAW DFT, in a supercell of 96 sites with 4×4×4 k-points, Methfessel–Paxton smearing of 0.2 eV and the defect's own symmetry, at 0 K and without vibrations, dispersion or spin–orbit coupling. The starts are the lowest form and the highest saddle of the lowest path for long-range travel that a search with elastic bands had found in r²SCAN, without strain and with an older build. PBEsol relaxed the atoms to 0.005 eV/Å without strain, and to 0.01 at each strain of the series. The saddle, to twice those forces, came from a minimum-mode search on 2×2×2 k-points that tested its curvature and order once but not its ends, and was mostly followed by relaxations across that mode and our own Newton steps along it. r²SCAN and RPBE each moved the atoms again, without strain. Each method has its own lattice and elastic constants, and its cutoff's middle is 390 eV in PBEsol, 450 eV in r²SCAN and 390 eV in RPBE. Each relaxed cell was searched for lower electronic states of that symmetry. A strained one starts from the unstrained structure and magnetic order, so another form may come lower under strain. Dipoles come from the stress less the perfect supercell's, averaged over the defect's own symmetry.", "known_error": "This kind missed its check against measurements. The main methods missed five measured migration volumes, all small and four of them in metals, by 93% of their mean size on average, and one in its sign. PBEsol came within 15% on average of ten activation volumes of diffusion in Cu, Ag, Au and Al, but those are mostly the vacancy's formation. Five interstitials' anisotropies at rest in bcc metals came within 4% on average, though four were measured only as one range. No compound or saddle's anisotropy was checked. The k-mesh suits the barrier and the migration volume, in which its error mostly cancels, but is coarse for each state's own relaxation volume and dipole. ", "definitions": "Strain and stress are positive in tension. The conventional cell's a lies along x and its b in the plane of x and y, and tensors are listed as xx, yy, zz, yz, xz and xy. The elastic dipole is minus the formation energy's slope in the strain, with the atoms' chemical potentials fixed. The relaxation volume is that energy's slope in the pressure, where 1 Å³ is 6.24 meV/GPa. It's the crystal's change of volume at a fixed number of sites. An atom's listed neighbours are only its nearest, and may leave out bonds that are over about a tenth longer. The barrier is the saddle's energy over the lowest form's, which needn't lie beside it, and leaves out the defect's formation. The migration dipole is the saddle's less the mean over the lowest form's orientations, and a positive migration volume means that pressure raises the barrier. Under biaxial strain the crystal is a film on the named plane with a free face, and under uniaxial stress a bar along the named direction with free sides, both by linear elasticity.", "notes": ["In this host the slopes under biaxial strain or uniaxial stress may depend on the k-mesh. In three of eight repeats on a finer k-mesh in non-cubic metals, a single defect's slope under biaxial strain or uniaxial stress moved by 12 to 17%, while its volume held.", "Another path's top lay within 0.15 eV of this saddle, and could come lower under strain.", "Without strain, one such path runs only along one line, or any equivalent one, and the search found none as low that spreads further."], "host_crystal": {"space_group": "P6_3/mmc", "a_b_c_Å": {"PBEsol": [2.691, 2.691, 4.247], "r²SCAN": [2.704, 2.704, 4.262], "RPBE": [2.734, 2.734, 4.312]}, "volume_per_atom_Å3": {"PBEsol": 13.32, "r²SCAN": 13.49, "RPBE": 13.96}, "bulk_modulus_GPa": {"PBEsol": 347, "r²SCAN": 338, "RPBE": 296}, "elastic_constants_in_PBEsol_GPa": {"C11": 630, "C12": 203, "C13": 189, "C33": 711, "C44": 209, "C66": 214}}, "lowest_form": {"structure_in_PBEsol": {"point_group_within_0.04_Å": "-3m", "in_words": "One C lies between the sites, with 6 Ru at 1.99 Å.", "nearest_atoms_Å": ["C 0.00 0.00 0.00", "Ru -1.43 0.82 1.11", "Ru 1.43 -0.82 -1.11", "Ru -1.43 -0.82 -1.11", "Ru 0.00 -1.65 1.11", "Ru 0.00 1.65 -1.11", "Ru 1.43 0.82 1.11"]}, "Bader_charges_and_volumes_in_PBEsol": "C -0.83 e and 6.5 Å³", "elastic_dipole_eV": {"PBEsol": [16.2, 16.2, 18.2, 0.0, 0.0, 0.0], "r²SCAN": [16.3, 16.3, 18.2, 0.0, 0.0, 0.0], "RPBE": [14.2, 14.2, 16.5, 0.0, 0.0, 0.0]}, "relaxation_volume_Å3": {"PBEsol": 7.7, "r²SCAN": 8.0, "RPBE": 8.1}}, "saddle": {"structure_in_PBEsol": {"point_group_within_0.04_Å": "-6m2", "in_words": "One C lies between the sites, with 3 Ru at 1.82 Å and 6 Ru at 2.63 Å.", "nearest_atoms_Å": ["C 0.00 0.00 0.00", "Ru -1.58 0.91 0.00", "Ru 0.00 -1.82 0.00", "Ru 1.58 0.91 0.00", "Ru 1.36 -0.78 -2.11", "Ru 1.36 -0.78 2.11", "Ru -1.36 -0.78 -2.11", "Ru -1.36 -0.78 2.11", "Ru 0.00 1.57 -2.11", "Ru 0.00 1.57 2.11"]}, "Bader_charges_and_volumes_in_PBEsol": "C -0.57 e and 6.9 Å³", "elastic_dipole_eV": {"PBEsol": [27.2, 27.2, 7.7, 0.0, 0.0, 0.0], "r²SCAN": [26.8, 26.8, 8.5, 0.0, 0.0, 0.0], "RPBE": [24.3, 24.3, 7.4, 0.0, 0.0, 0.0]}, "relaxation_volume_Å3": {"PBEsol": 9.8, "r²SCAN": 10.1, "RPBE": 10.4}}, "hop": {"largest_moves_between_its_ends": "C by (0.0, 0.0, 2.1) Å", "barrier_eV": {"PBEsol": 1.6, "r²SCAN": 1.46, "RPBE": 1.4}, "migration_dipole_eV": {"PBEsol": [11.0, 11.0, -10.4, 0.0, 0.0, 0.0], "r²SCAN": [10.5, 10.5, -9.7, 0.0, 0.0, 0.0], "RPBE": [10.1, 10.1, -9.0, 0.0, 0.0, 0.0]}, "migration_volume_Å3": {"PBEsol": 2.1, "r²SCAN": 2.1, "RPBE": 2.3}, "slopes_of_the_barrier": {"meV_per_%_of_biaxial_strain": {"(0 0 1)": {"PBEsol": -275, "r²SCAN": -261, "RPBE": -249}}, "meV_per_%_of_strain_under_uniaxial_stress": {"[1 0 0]": {"PBEsol": -101, "r²SCAN": -96, "RPBE": -93}}}, "classical_rates_with_an_assumed_prefactor_of_1e13_per_s": {"at_400_°C": {"log10_of_hops_per_s": {"PBEsol": 1.0, "r²SCAN": 2.1, "RPBE": 2.5}, "factor_at_1_GPa_of_pressure": {"PBEsol": 0.8, "r²SCAN": 0.8, "RPBE": 0.78}, "range_of_the_methods_in_decades": 1.5}}}, "agreement_of_the_methods": "Each of the defect's volumes and slopes has 3 methods. Of the 5 that aren't close to zero, they agree on every sign, and their range is a median 9% of the largest size.", "series_in_PBEsol": {"hydrostatic_pressure": {"volume_change_%": [-1.5, 0.0, 1.5], "pressure_GPa": [5.41, 0.0, -5.01], "lowest_form": {"mean_distance_from_C_to_its_6_nearest_Ru_Å": [1.978, 1.987, 1.996]}, "saddle": {"mean_distance_from_C_to_its_3_nearest_Ru_Å": [1.815, 1.823, 1.83]}, "barrier_eV": [1.666, 1.597, 1.531]}, "biaxial_strain_on_(0 0 1)": {"strain_%": [-2.0, -1.0, 0.0, 1.0, 2.0], "stress_GPa": [-16.55, -7.79, 0.0, 6.87, 12.88], "volume_change_per_unit_strain": 1.47, "lowest_form": {"mean_distance_from_C_to_its_6_nearest_Ru_Å": [1.97, 1.978, 1.987, 1.997, 2.008]}, "saddle": {"mean_distance_from_C_to_its_3_nearest_Ru_Å": [1.793, 1.808, 1.823, 1.838, 1.852]}, "barrier_eV": [2.219, 1.889, 1.597, 1.336, 1.101]}, "uniaxial_stress_along_[1 0 0]": {"strain_%": [-1.0, 0.0, 1.0], "stress_GPa": [-5.65, 0.0, 5.15], "volume_change_per_unit_strain": 0.54, "lowest_form": {"mean_distance_from_C_to_its_6_nearest_Ru_Å": [1.984, 1.987, 1.991]}, "saddle": {"mean_distance_from_C_to_its_3_nearest_Ru_Å": [1.818, 1.823, 1.828]}, "barrier_eV": [1.691, 1.597, 1.489]}}, "run_times": ["PBEsol relaxation and search for lower states of the perfect supercell, in the DFT code (96 atoms): 56 s on 32 vCPUs (AMD EPYC).", "PBEsol relaxation and search for lower states, in the DFT code (97 atoms): 149 s on 32 vCPUs (AMD EPYC).", "PBEsol relaxations and searches for lower states under strain of the perfect supercell, in the DFT code, 3 runs (96 atoms): 111 to 215 s each on 32 vCPUs (AMD EPYC).", "PBEsol relaxations and searches for lower states under strain, in the DFT code, 3 runs (97 atoms): 275 to 548 s each on 32 vCPUs (AMD EPYC).", "PBEsol saddle search, in the DFT code (97 atoms): 232 s on 32 vCPUs (AMD EPYC).", "PBEsol saddle search and search for lower states, in the DFT code (97 atoms): 137 s on 32 vCPUs (AMD EPYC).", "PBEsol saddle searches and searches for lower states under strain, in the DFT code, 3 runs (97 atoms): 372 to 564 s each on 32 vCPUs (AMD EPYC).", "r²SCAN relaxation and search for lower states of the perfect supercell, in the DFT code (96 atoms): 87 s on 32 vCPUs (AMD EPYC).", "r²SCAN relaxation and search for lower states, in the DFT code (97 atoms): 218 s on 32 vCPUs (AMD EPYC).", "r²SCAN saddle search and search for lower states, in the DFT code (97 atoms): 241 s on 32 vCPUs (AMD EPYC).", "RPBE relaxation and search for lower states of the perfect supercell, in the DFT code (96 atoms): 60 s on 32 vCPUs (AMD EPYC).", "RPBE relaxation and search for lower states, in the DFT code (97 atoms): 128 s on 32 vCPUs (AMD EPYC).", "RPBE saddle search and search for lower states, in the DFT code (97 atoms): 220 s on 32 vCPUs (AMD EPYC)."]}